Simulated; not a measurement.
{"formula": "NbRuCu4", "space_group": "F-43m", "property": "relaxed structure and formation energy", "method": {"name": "r²SCAN", "program": "dft", "known_error": "On alloys and other crystals with few anions or none in our tests, it missed measured formation enthalpies by 0.05 eV per atom and volumes by 1.5% on average. Its competing phases and elements may have used any of our builds. Put on one zero, their energies agreed within 0.13 meV per atom in nine of ten, but about one magnetic run in fifty ended in another state."}, "notes": ["A learned potential took the relaxation's first steps, and DFT finished it. No distortion of lower symmetry was looked for, except any that an order of spins or orbitals brings, so the crystal may be unstable against one.", "The hull is built from a list of measured and predicted phases of these elements, in the same method. Most of those were relaxed by a learned potential and then loosely by DFT, which in a few left the potential's cell as it was.", "In our tests the cohesive energies of 22 transition metals missed by 0.4 eV per atom on average, and a compound carries its elements' errors in proportion.", "The states at the Fermi level are averaged over about 0.1 eV.", "The formation energy is relative to bcc Nb, hcp Ru and fcc Cu.", "Our list of phases has no other structure of this formula, so none was compared."], "structure": {"cell": {"a": 6.715}, "sites": [["Nb", "4a", 0, 0, 0], ["Ru", "4c", 0.25, 0.25, 0.25], ["Cu", "16e", 0.6246, 0.6246, 0.6246]], "relaxed_in": "r²SCAN", "before_relaxation": {"source": "a calculated one from the Alexandria database", "space_group": "F-43m", "cell": {"a": 6.788}, "sites": [["Nb", "4a", 0, 0, 0], ["Ru", "4c", 0.25, 0.25, 0.25], ["Cu", "16e", 0.6246, 0.6246, 0.6246]]}}, "values": {"formation_energy_eV_per_atom": -0.029, "energy_above_hull_meV_per_atom": 74, "cohesive_energy_eV_per_atom": 4.75, "band_gap_eV": 0.0, "states_at_fermi_level_per_eV_per_atom": 0.57, "unenhanced_sommerfeld_coefficient_mJ_per_K2_per_mol_of_atoms": 1.34, "density_g_per_cm3": 9.83, "volume_Å3_per_atom": 12.61, "magnetic_order": "none", "dimensions_of_bonding": 3, "is_polar": false, "nearest_neighbours_Å": {"Cu–Cu": 2.37, "Nb–Cu": 2.78, "Ru–Cu": 2.78}, "neighbours": {"Nb": "12 Cu at 2.78 Å and 4 Ru at 2.91 Å", "Ru": "12 Cu at 2.78 Å and 4 Nb at 2.91 Å", "Cu": "6 Cu (3 at 2.37 and 3 at 2.38 Å), 3 Ru at 2.78 Å and 3 Nb at 2.78 Å [icosahedron]"}, "lowest_mixture_of_other_formulas": [{"formula": "Cu", "share_of_atoms": 0.667}, {"formula": "NbRu", "space_group": "Immm", "share_of_atoms": 0.333, "formation_energy_eV_per_atom": -0.309, "structure_is_by_analogy": true}], "energy_above_that_mixture_meV_per_atom": 74}, "notes_on_the_results": {"notes": ["No lower state came from starting with parallel or opposed spins."]}, "run_times": {"relaxation_and_ground_state": ["The learned potential PET-MAD, first guess at the structure, which DFT may not use (6 atoms): 9 s on 4 vCPUs (Intel Xeon).", "r²SCAN single point, 9 runs: from 6 s (6 atoms, 8×8×8 k-mesh, light settings) to 33 s (12 atoms, 256 k-points, spin-polarised, light settings) on 4 vCPUs (Intel Xeon), summing to 2.0 min.", "r²SCAN relaxation (6 atoms, 8×8×8 k-mesh, 5 steps): 17 s on 4 vCPUs (Intel Xeon).", "r²SCAN single point with band energies (6 atoms, 9×9×9 k-mesh, bands at 108 k-points): 19 s on 4 vCPUs (Intel Xeon).", "Together these used 11 vCPU-minutes."]}}